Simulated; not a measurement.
{"formula": "ZrTa3N6", "space_group": "P2_1/m", "property": "relaxed structure and formation energy", "method": {"name": "r²SCAN", "program": "dft", "known_error": "On compounds other than oxides and halides in our tests, it missed measured formation enthalpies by 0.06 eV per atom and volumes by 1.6% on average. Its competing phases and elements may have used any of our builds. Put on one zero, their energies agreed within 0.13 meV per atom in nine of ten, but about one magnetic run in fifty ended in another state."}, "notes": ["A learned potential took the relaxation's first steps, and DFT finished it. No distortion of lower symmetry was looked for, except any that an order of spins or orbitals brings, so the crystal may be unstable against one.", "The values with spin–orbit coupling rest on a further run, with no atom moved. All the others leave it out.", "The hull is built from a list of measured and predicted phases of these elements, in the same method. Most of those were relaxed by a learned potential and then loosely by DFT, which in a few left the potential's cell as it was.", "In our tests the cohesive energies of 22 transition metals missed by 0.4 eV per atom on average, and a compound carries its elements' errors in proportion.", "The states at the Fermi level are averaged over about 0.1 eV.", "A label such as Ta1 counts that element's sites, in the structure's order.", "The formation energy is relative to ω-Zr (lower in r²SCAN than its usual form), bcc Ta and N₂ molecules.", "Our list of phases has no other structure of this formula, so none was compared."], "values": {"formation_energy_eV_per_atom": -1.382, "energy_above_hull_meV_per_atom": 27, "cohesive_energy_eV_per_atom": 7.21, "band_gap_eV": 0.0, "states_at_fermi_level_per_eV_per_atom": 0.17, "unenhanced_sommerfeld_coefficient_mJ_per_K2_per_mol_of_atoms": 0.39, "density_g_per_cm3": 10.88, "volume_Å3_per_atom": 10.96, "magnetic_order": "none", "formation_energy_with_spin_orbit_eV_per_atom": -1.377, "band_gap_with_spin_orbit_eV": 0.0, "states_at_fermi_level_with_spin_orbit_per_eV_per_atom": 0.17, "dimensions_of_bonding": 3, "is_polar": false, "nearest_neighbours_Å": {"Ta–N": 2.02, "Zr–N": 2.28}, "neighbours": {"Zr": "8 N at 2.28 to 2.40 Å, 7 Ta at 3.04 to 3.65 Å and 4 Zr (2 at 3.08 and 2 at 3.55 Å)", "Ta1": "6 N at 2.03 to 2.13 Å, 9 Ta (4 at 3.08 to 3.18 and 5 at 3.60 to 3.69 Å) and 3 Zr (1 at 3.24 and 2 at 3.46 Å) [TaN₆ octahedron, angles 83 to 97°]", "Ta2": "6 N at 2.02 to 2.18 Å, 9 Ta at 3.08 to 3.65 Å and 1 Zr at 3.13 Å [TaN₆ octahedron, angles 81 to 98°]", "Ta3": "7 N at 2.02 to 2.32 Å, 3 Zr (1 at 3.04 and 2 at 3.65 Å) and 8 Ta at 3.08 to 3.69 Å", "N1": "2 Ta at 2.19 Å and 3 Zr (1 at 2.28 and 2 at 2.30 Å)", "N2 and N3": "4 Ta at 2.02 to 2.19 Å", "N4": "3 Ta (2 at 2.08 and 1 at 2.32 Å) and 2 Zr at 2.37 Å", "N5": "3 Ta (1 at 2.02 and 2 at 2.06 Å) and 1 Zr at 2.38 Å", "N6": "3 Ta (2 at 2.12 and 1 at 2.13 Å) and 2 Zr at 2.40 Å"}, "lowest_mixture_of_other_formulas": [{"formula": "Ta3N5", "space_group": "Cmcm", "share_of_atoms": 0.8, "formation_energy_eV_per_atom": -1.274, "structure_is_from": "the Materials Project"}, {"formula": "ZrN", "space_group": "P6_3/mmc", "share_of_atoms": 0.2, "formation_energy_eV_per_atom": -1.953, "structure_is_from": "our own calculations"}], "energy_above_that_mixture_meV_per_atom": 27}, "structure": {"cell": {"a": 8.552, "b": 3.085, "c": 8.729, "beta": 107.87}, "sites": [["Zr", "2e", 0.051, 0.25, 0.1922], ["Ta", "2e", 0.1673, 0.25, 0.5821], ["Ta", "2e", 0.4344, 0.25, 0.326], ["Ta", "2e", 0.6846, 0.25, 0.0153], ["N", "2e", 0.1278, 0.25, 0.9645], ["N", "2e", 0.3978, 0.25, 0.5623], ["N", "2e", 0.4747, 0.25, 0.1096], ["N", "2e", 0.73, 0.25, 0.7666], ["N", "2e", 0.7993, 0.25, 0.2554], ["N", "2e", 0.9206, 0.25, 0.5903]], "relaxed_in": "r²SCAN", "before_relaxation": {"source": "a calculated one from the Alexandria database", "space_group": "P2_1/m", "cell": {"a": 8.614, "b": 3.102, "c": 8.783, "beta": 107.91}, "sites": [["Zr", "2e", 0.0504, 0.25, 0.1927], ["Ta", "2e", 0.1676, 0.25, 0.5811], ["Ta", "2e", 0.4334, 0.25, 0.3261], ["Ta", "2e", 0.6841, 0.25, 0.0153], ["N", "2e", 0.1289, 0.25, 0.965], ["N", "2e", 0.3978, 0.25, 0.5627], ["N", "2e", 0.4759, 0.25, 0.1105], ["N", "2e", 0.7306, 0.25, 0.7659], ["N", "2e", 0.7989, 0.25, 0.2554], ["N", "2e", 0.9203, 0.25, 0.5908]]}}, "notes_on_the_results": {"notes": ["Through its 8 N, Zr shares faces with 2 Zr and 1 Ta, edges with 2 Zr and 6 Ta, and corners with 6 Ta. Through its 6 N, Ta1 shares edges with 3 Zr and 4 Ta, and corners with 2 Zr and 5 Ta (Ta–N–Ta 120 to 129°). Through its 6 N, Ta2 shares edges with 1 Zr and 6 Ta, and corners with 2 Zr and 4 Ta (Ta–N–Ta 120 to 138°). Through its 7 N, Ta3 shares a face with 1 Zr, edges with 2 Zr and 6 Ta, and corners with 2 Zr and 3 Ta.", "The ZrN in the mixture lies 16 meV per atom below a measured form, which is in space group Fm-3m (COD 1538058).", "No lower state came from starting with parallel spins.", "Its electrons could fill whole bands, but these overlap the next by at least 1.31 eV."]}, "run_times": {"relaxation_and_ground_state": ["The learned potential PET-MAD, first guess at the structure, which DFT may not use (20 atoms): 9 s on 4 vCPUs (Intel Xeon).", "r²SCAN single point, 4 runs (20 atoms): from 12 s (48 k-points, spin-polarised) to 47 s (400 k-points) on 4 vCPUs, summing to 2.3 min.", "r²SCAN single point (20 atoms, 144 k-points, spin-polarised, light settings): 7 s on 16 vCPUs (AMD EPYC 9R45).", "r²SCAN relaxation (20 atoms, 180 k-points, 7 steps): 4 s on one H100 GPU.", "r²SCAN single point with band energies (20 atoms, 210 k-points, bands at 306 k-points): 99 s on 4 vCPUs (Intel Xeon Platinum 8259CL).", "r²SCAN single point with density of states (20 atoms, 108 k-points, 864-point k-mesh for the density of states): 4 s on one H100 GPU.", "r²SCAN+SOC single point with density of states (20 atoms, 108 k-points, 864-point k-mesh for the density of states): 88 s on 16 vCPUs (AMD EPYC).", "Together these used 42 vCPU-minutes and 7 s of an H100."]}}